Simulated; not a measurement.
{"formula": "NaTa3O8", "space_group": "Ibam", "property": "orbital make-up of the electronic states", "method": {"name": "r²SCAN, with Löwdin's projections of the states", "program": "our DFT code", "known_error": "In our tests on 61 crystals, our DFT code and VASP agreed within 0.05 eV on a centre and 1 point on a share nine times in ten, but another choice of orbitals often changes a share by 10 to 60% of itself, and typically moves a centre by 0.1 eV, or by 0.3 for an early metal's d and 0.7 for a metal's p."}, "notes": ["Our DFT code projects the states on free atoms' orbitals, made orthogonal by Löwdin's method, and our own script averages over energy, so counts and shares are approximate.", "A shell's centre is the mean energy of the middle 80% of its filled states, over all its element's atoms, and its marks are the means around their 10% and 90% points. Its count includes its share of the bonds, so a formally empty shell has one too.", "What a shell has below the lowest energy that is counted, as in the 2s bands of N, O and F, is left out, so its count can be short.", "Energies are from the valence-band top, and states are counted down to −12 eV. A shell may have gaps between its marks, so its centre is a mean and needn't be a level. Weight in a distant band can pull a mark far out, and the centre too.", "The shares of the highest filled and the lowest empty state are means over any states that are degenerate with them. Those within 0.3 eV can differ, since a flatter band nearby can outweigh that state.", "The rest of the states lies in shells that aren't named, such as most elements' outer s, or in no orbital, as between the atoms. Most metals' empty p shells aren't projected on, so their neighbours' counts and shares take in part of that weight.", "These states are calculated without spin–orbit coupling, which would split Ta 5d.", "The remaining notes are on the crystal's structure and ground state.", "A real form can lie above another if it is made at high pressure or temperature. DFT can also misrank two forms, as r²SCAN puts rutile above anatase, and hcp Co above bcc.", "In a wide-gap oxide of Ti, V, Nb, Ta, Mo or W, the gap in r²SCAN is typically 0 to 15% below the measured edge of absorption, by our tests."], "caution": "The crystal's structure or ground state is in some doubt; see the notes after the results.", "values": {"filled_shells": {"Ta 5d": {"electrons_per_atom": 2.3, "centre_eV": -3.87, "lower_mark_eV": -5.8, "upper_mark_eV": -1.6}, "O 2p": {"electrons_per_atom": 4.9, "centre_eV": -2.53, "lower_mark_eV": -5.3, "upper_mark_eV": -0.6}}, "shares_within_0.3_eV_of_the_valence_band_top_percent": {"O 2p": 96, "Ta 5d": 2, "the rest": 2}, "shares_within_0.3_eV_of_the_conduction_band_bottom_percent": {"Ta 5d": 93, "O 2p": 6, "the rest": 1}, "shares_of_the_highest_filled_state_percent": {"O 2p": 94, "Ta 5d": 3, "the rest": 3}, "shares_of_the_lowest_empty_state_percent": {"Ta 5d": 97, "O 2p": 3}}, "structure": {"cell": {"a": 7.244, "b": 10.411, "c": 7.024}, "sites": [["Na", "4a", 0, 0, 0.25], ["Ta", "4b", 0.5, 0, 0.25], ["Ta", "8j", 0.2395, 0.2628, 0], ["O", "8j", 0.0112, 0.8272, 0], ["O", "8j", 0.115, 0.4298, 0], ["O", "16k", 0.1947, 0.358, 0.2968]], "relaxed_in": "r²SCAN", "starting_structure": "a measured one from the Crystallography Open Database"}, "ground_state": {"method": "r²SCAN", "program": "our DFT code", "energy_above_hull_meV_per_atom": 8, "magnetic_order": "none"}, "notes_on_the_results": {"notes": ["The remaining notes are on the crystal's structure and ground state.", "The crystal lies 8 meV per atom above another structure of this formula, one built by analogy with a form of LiTa₃O₈, in space group C2/c."]}, "run_times": {"this_property": ["Our DFT code, r²SCAN single point with density of states (24 atoms, 5×5×5 k-mesh, 11×11×11 k-mesh for the density of states): 42 s on 16 vCPUs (AMD EPYC)."]}}